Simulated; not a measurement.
{"formula": "SrCu2Ge2", "space_group": "P4/nmm", "property": "relaxed structure and formation energy", "method": {"name": "r²SCAN", "program": "dft", "known_error": "On alloys and other crystals with few anions or none in our tests, it missed measured formation enthalpies by 0.05 eV per atom and volumes by 1.5% on average. Its competing phases and elements may have used any of our builds. Put on one zero, their energies agreed within 0.13 meV per atom in nine of ten, but about one magnetic run in fifty ended in another state."}, "notes": ["A learned potential took the relaxation's first steps, and DFT finished it. No distortion of lower symmetry was looked for, except any that an order of spins or orbitals brings, so the crystal may be unstable against one.", "The hull is built from a list of measured and predicted phases of these elements, in the same method. Most of those were relaxed by a learned potential and then loosely by DFT, which in a few left the potential's cell as it was.", "In our tests the cohesive energies of 22 transition metals missed by 0.4 eV per atom on average, and a compound carries its elements' errors in proportion.", "The states at the Fermi level are averaged over about 0.1 eV.", "A label such as Cu1 counts that element's sites, in the structure's order.", "The formation energy is relative to fcc Sr (ferromagnetic in r²SCAN, unlike the real metal; the moments lower that metal by about 8 meV per Sr atom), fcc Cu and diamond Ge."], "structure": {"origin_choice": 2, "cell": {"a": 4.251, "c": 10.188}, "sites": [["Sr", "2c", 0.25, 0.25, 0.2461], ["Cu", "2a", 0.75, 0.25, 0], ["Cu", "2c", 0.25, 0.25, 0.6296], ["Ge", "2b", 0.75, 0.25, 0.5], ["Ge", "2c", 0.25, 0.25, 0.8751]], "relaxed_in": "r²SCAN", "before_relaxation": {"source": "a calculated one from the Alexandria database", "space_group": "P4/nmm", "origin_choice": 2, "cell": {"a": 4.315, "c": 10.183}, "sites": [["Sr", "2c", 0.25, 0.25, 0.2454], ["Cu", "2a", 0.75, 0.25, 0], ["Cu", "2c", 0.25, 0.25, 0.6289], ["Ge", "2b", 0.75, 0.25, 0.5], ["Ge", "2c", 0.25, 0.25, 0.876]]}}, "values": {"formation_energy_eV_per_atom": -0.358, "energy_above_hull_meV_per_atom": 45, "cohesive_energy_eV_per_atom": 3.83, "band_gap_eV": 0.0, "states_at_fermi_level_per_eV_per_atom": 0.39, "unenhanced_sommerfeld_coefficient_mJ_per_K2_per_mol_of_atoms": 0.92, "density_g_per_cm3": 6.49, "volume_Å3_per_atom": 18.41, "magnetic_order": "none", "dimensions_of_bonding": 3, "is_polar": false, "nearest_neighbours_Å": {"Cu–Ge": 2.48, "Sr–Ge": 3.25}, "neighbours": {"Sr": "8 Ge (4 at 3.25 and 4 at 3.35 Å) and 8 Cu (4 at 3.26 and 4 at 3.29 Å) [1 more Ge at 3.78 Å]", "Cu1": "4 Ge at 2.48 Å, 4 Cu at 3.01 Å and 4 Sr at 3.29 Å", "Cu2": "5 Ge at 2.50 Å and 4 Sr at 3.26 Å", "Ge1": "4 Cu at 2.50 Å, 4 Ge at 3.01 Å and 4 Sr at 3.35 Å [distorted cuboctahedron]", "Ge2": "5 Cu (4 at 2.48 and 1 at 2.50 Å) and 4 Sr at 3.25 Å [1 more Sr at 3.78 Å]"}, "lowest_mixture_of_other_formulas": [{"formula": "Sr2CuGe3", "space_group": "Fmmm", "share_of_atoms": 0.494, "formation_energy_eV_per_atom": -0.617, "structure_is_from": "Alexandria"}, {"formula": "SrCu9Ge4", "space_group": "I4/mcm", "share_of_atoms": 0.494, "formation_energy_eV_per_atom": -0.168, "structure_is_from": "the Materials Project"}, {"formula": "Ge", "share_of_atoms": 0.012}], "energy_above_that_mixture_meV_per_atom": 30}, "notes_on_the_results": {"notes": ["The crystal lies 45 meV per atom above another structure of this formula, one from the Materials Project in space group I4/mmm. That structure has a formation energy of −0.403 eV per atom and 18.4 Å³ per atom, and is listed with 5 atoms in its primitive cell. On its own mesh of k-points, that structure's gap is zero in r²SCAN. The Materials Project or the COD lists a sample in that space group.", "No lower state came from starting with parallel spins."]}, "run_times": {"relaxation_and_ground_state": ["The learned potential PET-MAD, first guess at the structure, which DFT may not use (10 atoms): 11 s on 4 vCPUs (AMD EPYC).", "r²SCAN single point, 5 runs (10 atoms): from 13 s (192 k-points, light settings) to 26 s (486 k-points) on 4 vCPUs (Intel Xeon), summing to 98 s.", "r²SCAN relaxation (10 atoms, 196 k-points, 4 steps): 26 s on 4 vCPUs (Intel Xeon).", "r²SCAN relaxation (10 atoms, 486 k-points, 4 steps): 6 s on 16 vCPUs (AMD EPYC).", "r²SCAN single point with band energies (10 atoms, 256 k-points, bands at 126 k-points): 18 s on 16 vCPUs (Intel Xeon).", "Together these used 15 vCPU-minutes."]}}